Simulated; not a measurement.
{"formula": "C11H12CoN2O4", "space_group": "P-1", "property": "effective masses", "method": {"name": "r²SCAN+rVV10 without spin–orbit coupling or phonons, as the bare bands' conductivity masses, averaged over each edge's carriers at 300 K", "program": "The DFT code and BoltzTraP2 26.3.1", "known_error": "We have no test on magnets or on bands as narrow as its electrons' and holes', whose masses depend strongly on the functional, and whose real carriers often hop as small polarons."}, "notes": ["A carrier's mass is the harmonic mean over directions.", "The distance to the next band is the least at one k-point, among the states within 0.1 eV of the edge.", "The moments are held in their order, which a real crystal may have lost at 300 K. Another order, even of nearly the same energy, can halve or double a heavy mass.", "Values are capped at 50 mₑ. A heavier mass is only rough, and the interpolation's noise can make it far too light.", "Coordinates of k are in the reciprocal axes of the conventional cell.", "The remaining notes are on the crystal's structure and ground state.", "Without a U, the gap in r²SCAN+rVV10 of a compound with moments on an open d shell can be several times too narrow.", "r²SCAN+rVV10 can choose the wrong magnetic order, or give one to a crystal that really has none."], "caution": "Some of these results are doubtful; see the notes after them.", "structure": {"cell": {"a": 7.169, "b": 7.777, "c": 9.706, "alpha": 86.28, "beta": 83.49, "gamma": 85.52}, "sites": [["N", "2i", 0.2248, 0.0993, 0.4401], ["N", "2i", 0.2319, 0.8274, 0.5146], ["H", "2i", 0.0307, 0.2269, 0.8816], ["H", "2i", 0.0717, 0.6377, -0.0102], ["H", "2i", 0.1277, 0.9087, 0.3211], ["H", "2i", 0.1577, 0.9214, 0.909], ["H", "2i", 0.1964, 0.2081, 0.3798], ["H", "2i", 0.2231, 0.9691, 0.0709], ["H", "2i", 0.3306, 0.2053, 0.6116], ["H", "2i", 0.3431, 0.8598, 0.7059], ["H", "2i", 0.3546, 0.3616, 0.9475], ["H", "2i", 0.4171, 0.6871, 0.8896], ["H", "2i", 0.4311, 0.1752, 0.8614], ["H", "2i", 0.5083, 0.8886, 0.9003], ["Co", "2i", 0.2005, 0.5748, 0.5468], ["C", "2i", 0.079, 0.5131, 0.277], ["C", "2i", 0.1057, 0.7215, 0.0689], ["C", "2i", 0.1895, 0.9392, 0.4117], ["C", "2i", 0.2059, 0.615, 0.1765], ["C", "2i", 0.2226, 0.8652, -0.0003], ["C", "2i", 0.292, 0.0918, 0.5671], ["C", "2i", 0.2961, 0.922, 0.6124], ["C", "2i", 0.3911, 0.6177, 0.1869], ["C", "2i", 0.4233, 0.7919, 0.9586], ["C", "2i", 0.4763, 0.5181, 0.3025], ["C", "2i", 0.4813, 0.2799, 0.9151], ["O", "2i", 0.0009, 0.4063, 0.6173], ["O", "2i", 0.0403, 0.3648, 0.2556], ["O", "2i", 0.346, 0.4906, 0.7041], ["O", "2i", 0.3734, 0.445, 0.4011]], "relaxed_in": "r²SCAN+rVV10", "starting_structure": "a measured one from the Crystallography Open Database"}, "values": {"electron_mass_mₑ": 18, "electron_masses_by_direction_mₑ": {"at 5° from a": 8.5, "at 6° from the normal to the ac plane": 20, "normal to the ab plane": "over 50"}, "electron_density_of_states_mass_mₑ": 10, "effective_density_of_conduction_states_at_300_K_per_cm3": 7.9e+20, "conduction_bottom_at": "zone-boundary point k = (0.5, 0, 0.5)", "distance_to_the_next_conduction_band_of_its_spin_eV": 0.36, "hole_mass_mₑ": "over 50", "hole_masses_by_direction_mₑ": {"along a": "over 50", "at 4° from the normal to the ac plane": "over 50", "normal to the ab plane": "over 50"}, "hole_density_of_states_mass_mₑ": 21, "effective_density_of_valence_states_at_300_K_per_cm3": 2.3e+21, "valence_top_at": "zone-boundary point k = (0, 0.5, 0.5)", "distance_to_the_next_valence_band_of_its_spin_eV": 0.05}, "ground_state": {"method": "r²SCAN+rVV10", "program": "dft", "energy_above_hull_meV_per_atom": 166, "magnetic_order": "antiferromagnetic"}, "notes_on_the_results": {"notes": ["Electrons, whose edge lies at the zone-boundary point k = (0.5, 0, 0.5): 8.47 mₑ at 5° from a, 20.1 at 6° from the normal to the ac plane and 820 normal to the ab plane, with a harmonic mean of 17.8. Their density-of-states mass, with all bands and valleys, is 9.98 mₑ. At the edge's own wavevector, the next band of its spin lies 0.61 eV higher. Among the states within 0.1 eV of the edge, that vertical distance falls to about 0.36 eV.", "Holes, whose edge lies at the zone-boundary point k = (0, 0.5, 0.5): 85 mₑ along a, 690 at 4° from the normal to the ac plane and 2800 normal to the ab plane, with a harmonic mean of 220. Their density-of-states mass, with all bands and valleys, is 20.6 mₑ. At the edge's own wavevector, the next band of its spin lies 0.10 eV lower. Among the states within 0.1 eV of the edge, that vertical distance falls to about 0.05 eV.", "HSE06 puts the conduction bottom at Γ, so the electrons' masses may differ from these.", "HSE06 puts the valence top at zone-boundary point k = (0.5, 0.5, 0.5), so the holes' masses may differ from these.", "The gap of these bands, 2.03 eV, is well under HSE06's, 4.48, but HSE06 can overstate the gaps of such compounds, so either may be the nearer.", "The remaining notes are on the crystal's structure and ground state.", "Its volume ends 6% smaller than in the measured structure from which it began. The calculation leaves out thermal and zero-point expansion."]}, "run_times": {"this_property": ["r²SCAN+rVV10 single point with band energies, 4 runs (60 atoms, 80 k-points, spin-polarised): from 2.1 min (bands at 56 k-points) to 5.1 min (bands at 320 k-points) on 16 vCPUs (AMD EPYC), summing to 14 min.", "BoltzTraP2, band interpolation and Boltzmann transport (60 atoms, 8 bands, 76 irreducible k-points): 3 s on 4 vCPUs (AMD EPYC).", "Together these used 3.8 vCPU-hours."]}}